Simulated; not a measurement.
{"material": "Pt(001) on TiO₂-ended BaTiO₃(001) (cubic perovskite structure)", "family": "metal films on oxides and halides", "design": {"metal": "Pt(001)", "substrate": "BaTiO3(001):TiO2"}, "interface": "Pt(001) on TiO₂-ended BaTiO₃(001) (cubic perovskite structure)", "metal_structure": "fcc", "model": "A clean film on a clean face, at 0 K. It is strained to a common cell with at least six of its atoms to a layer, and never to a smaller one or a multiple of that, even where the two lattices match, so it usually meets the face at many different sites. The work of adhesion is the work to part them, or twice the metal's surface energy if that is less. The contact angle follows from it by the Young–Dupré equation.", "method": "r²SCAN+rVV10 with PAW at 450 eV, in the DFT code. The learned potential PET-MAD searched for the face's reconstruction and the film's placing, and DFT relaxed the lowest that it found, with the ceramic's lower half held and the film's outer layers rigid. There is no dipole correction. Each material's crystal and surface energy, and an insulator's band edges, were calculated once beforehand, and aren't among this design's timed runs.", "check_against_measurements": {"summary": "The work of adhesion was compared with published wetting, mostly read at second hand (Harding 1970, Ogino 1973, Li 1992, Gladkikh 2015, and others). Nearly all is of liquid drops, whose works were divided by 0.78, the median ratio of the liquids' measured tensions to the calculated surface energies. On 46 pairs, changes were 0.73 J/m² off, against 0.84 for predicting none, but changes of substrate alone were no better than predicting none, and Fe, Co and Ni on silica came out about 1 J/m² too low. So the least change is supported only for a change of metal. A single contact angle, fitted to all pairs, does better, at 0.60. Pairs that reacted in the laboratory were left out, though some are allowed here, such as Ti on MgO. The angle was not scored, and the height and the barrier are unchecked. Three pairs that were found later, on Y₂O₃ and BaTiO₃, were missed by 0.4 to 0.6 J/m², and leave those figures nearly as they are. Only 16 of the listed crystals were compared, so the rest are unchecked, as are films of Sb, Bi and compounds.", "properties": {"work of adhesion": {"bar": "missed, with an error in a change of 0.73 J/m² where at most 0.45 was allowed, and 73% of signs right where 80% were needed", "least_change_taken_as_resolved": "0.8 J/m²"}}, "failed": {"a work of adhesion's change between two substrates": "an error in a change of 0.68 J/m², against a bar of 0.45 and 0.60 for predicting no change"}}, "warnings": ["A barrier below about 1 eV may be no barrier at all, since r²SCAN's Fermi level stops near its own conduction edge, which lies up to 0.8 eV below HSE06's.", "There is no Hubbard U, and no spin unless the metal is a magnet, so electrons that pass to the oxide's cations are poorly described."], "work_of_adhesion_J_per_m2": 1.57, "work_to_part_J_per_m2": 1.57, "work_to_part_before_sides_relax_J_per_m2": 2.15, "work_to_part_by_PET_MAD_J_per_m2": 0.94, "given_back_as_sides_relax_J_per_m2": {"film": 0.28, "ceramic": 0.3}, "contact_angle_degrees": 112, "metal_surface_energy_J_per_m2": 2.5, "ceramic_surface_energy_mean_of_both_faces_J_per_m2": 1.28, "first_layer_above_highest_ceramic_atom_angstrom": 2.1, "first_layer_to_nearest_ceramic_atom": {"Pt–Ba": {"least_angstrom": 4.29, "mean_angstrom": 4.47, "film_atoms": 10, "film_atoms_near_the_least": 9, "near_means_within_angstrom": 0.35}, "Pt–O": {"least_angstrom": 2.17, "mean_angstrom": 2.38, "film_atoms": 10, "film_atoms_near_the_least": 8, "near_means_within_angstrom": 0.35}, "Pt–Ti": {"least_angstrom": 2.54, "mean_angstrom": 2.76, "film_atoms": 10, "film_atoms_near_the_least": 9, "near_means_within_angstrom": 0.35}}, "in_the_top_angstrom_of_a_cell_of_the_bare_face": "2 O and 1 Ti", "area_angstrom2": 79.3, "film_principal_strains": [0.0144, 0.0144], "angle_as_laid_between_film_shortest_in_plane_bond_and_face_shortest_repeat_degrees": 8.1, "k_mesh": [3, 3, 1], "electron_barrier_with_HSE06_edges_eV": 0.41, "ceramic_HSE06_gap_on_its_mesh_eV": 3.25, "barrier_range_over_the_middle_atoms_eV": 0.47, "barrier_definition": "The bulk's HSE06 conduction edge, lined up on the electrostatic potential at the slab's middle atoms, less the slab's r²SCAN+rVV10 Fermi level. The range is the span of those atoms' line-ups. That span is between single sites of a thin, relaxed slab, and isn't the mean's error. In 173 test designs the innermost atoms alone moved the mean by at most about 0.25 eV.", "bulk_HSE06_and_r2SCAN_edges_seconds_on_16_CPUs": 14, "structure_relaxed_by_PET_MAD": {"cell_angstrom": [[3.982, 7.965, 0.0], [-7.965, 3.982, 0.0], [0.0, 0.0, 29.062]], "elements": ["Ba", "Ba", "Ba", "Ba", "Ba", "O", "O", "O", "O", "O", "Ti", "Ti", "Ti", "Ti", "Ti", "O", "O", "O", "O", "O", "O", "O", "O", "O", "O", "Ba", "Ba", "Ba", "Ba", "Ba", "O", "O", "O", "O", "O", "Ti", "Ti", "Ti", "Ti", "Ti", "O", "O", "O", "O", "O", "O", "O", "O", "O", "O", "Ba", "Ba", "Ba", "Ba", "Ba", "O", "O", "O", "O", "O", "Ti", "Ti", "Ti", "Ti", "Ti", "O", "O", "O", "O", "O", "O", "O", "O", "O", "O", "Pt", "Pt", "Pt", "Pt", "Pt", "Pt", "Pt", "Pt", "Pt", "Pt", "Pt", "Pt", "Pt", "Pt", "Pt", "Pt", "Pt", "Pt", "Pt", "Pt", "Pt", "Pt", "Pt", "Pt", "Pt", "Pt", "Pt", "Pt", "Pt", "Pt", "Pt", "Pt", "Pt", "Pt", "Pt", "Pt", "Pt", "Pt", "Pt", "Pt"], "positions_angstrom": [[-3.976, 3.989, 5.522], [-3.976, 7.972, 5.522], [-7.959, 3.989, 5.522], [0.006, 3.989, 5.522], [0.006, 7.972, 5.522], [-1.995, 5.97, 5.5], [-1.995, 9.952, 5.5], [-5.978, 5.97, 5.5], [1.987, 5.97, 5.5], [-1.995, 1.987, 5.5], [-1.978, 5.988, 7.386], [-1.978, 9.97, 7.386], [-5.96, 5.988, 7.386], [2.004, 5.988, 7.386], [-1.978, 2.006, 7.386], [-3.99, 5.969, 7.413], [-3.99, 9.952, 7.413], [-0.008, 1.987, 7.413], [-0.008, 5.969, 7.413], [-0.008, 9.952, 7.413], [-1.995, 3.974, 7.413], [-1.995, 7.957, 7.413], [-5.978, 3.974, 7.413], [-5.978, 7.957, 7.413], [1.987, 7.957, 7.413], [-3.982, 3.982, 9.457], [-3.982, 7.965, 9.457], [0.0, 0.0, 9.457], [-0.0, 3.982, 9.457], [-0.0, 7.965, 9.457], [-1.991, 5.974, 9.457], [-1.991, 9.956, 9.457], [-5.974, 5.974, 9.457], [1.991, 5.974, 9.457], [-1.991, 1.991, 9.457], [-2.042, 5.909, 11.419], [-2.053, 9.885, 11.41], [-6.021, 5.925, 11.366], [1.926, 5.921, 11.407], [-2.06, 1.927, 11.408], [-3.946, 5.995, 11.456], [-3.932, 9.982, 11.479], [0.062, 2.028, 11.457], [0.041, 5.998, 11.442], [-3.927, 2.013, 11.449], [-1.967, 4.029, 11.481], [-1.962, 8.021, 11.447], [-5.952, 4.047, 11.458], [2.027, 4.025, 11.456], [2.016, 8.005, 11.446], [-4.016, 3.972, 13.456], [-3.982, 7.921, 13.478], [-3.971, 11.98, 13.438], [0.042, 3.961, 13.468], [-0.013, 7.946, 13.502], [-1.973, 6.072, 13.457], [-1.906, 9.97, 13.479], [-5.964, 5.996, 13.586], [1.926, 5.996, 13.471], [-1.986, 1.934, 13.485], [-1.945, 5.799, 15.388], [-2.066, 9.917, 15.4], [-5.957, 5.94, 15.49], [2.121, 6.0, 15.385], [-2.02, 2.001, 15.406], [-3.968, 5.911, 15.577], [-3.98, 9.998, 15.155], [-0.024, 2.119, 15.581], [-0.012, 5.934, 15.558], [-3.972, 2.103, 15.554], [-1.992, 4.009, 15.148], [-2.064, 8.038, 15.571], [-6.07, 4.018, 15.579], [2.092, 4.05, 15.586], [2.054, 7.999, 15.543], [-2.426, 11.281, 17.604], [-2.76, 8.39, 17.586], [-3.29, 5.604, 17.604], [0.417, 10.766, 17.556], [-5.223, 11.586, 17.574], [-5.534, 8.699, 17.609], [-5.986, 6.029, 18.051], [-0.005, 8.013, 17.937], [-8.337, 9.262, 17.572], [-4.673, 14.461, 17.581], [-0.743, 12.343, 19.705], [-1.256, 9.643, 19.664], [-1.622, 6.762, 19.67], [-2.001, 4.031, 19.466], [-3.664, 12.748, 19.701], [-3.991, 10.021, 19.482], [-4.323, 7.287, 19.711], [-6.362, 13.258, 19.668], [-6.718, 10.396, 19.678], [-7.243, 7.695, 19.709], [-2.398, 11.214, 21.599], [-2.797, 8.426, 21.599], [-3.195, 5.638, 21.599], [0.389, 10.816, 21.599], [-5.186, 11.612, 21.599], [-5.584, 8.824, 21.599], [-5.983, 6.037, 21.599], [-0.009, 8.028, 21.599], [-8.372, 9.223, 21.599], [-4.788, 14.4, 21.599], [-0.806, 12.409, 23.562], [-1.204, 9.621, 23.562], [-1.602, 6.833, 23.562], [-2.0, 4.045, 23.562], [-3.593, 12.807, 23.562], [-3.991, 10.019, 23.562], [-4.39, 7.231, 23.562], [-6.381, 13.205, 23.562], [-6.779, 10.417, 23.562], [-7.177, 7.63, 23.562]]}, "structure_relaxed_by_DFT": {"cell_angstrom": [[3.982, 7.965, 0.0], [-7.965, 3.982, 0.0], [0.0, 0.0, 29.062]], "elements": ["Ba", "Ba", "Ba", "Ba", "Ba", "O", "O", "O", "O", "O", "Ti", "Ti", "Ti", "Ti", "Ti", "O", "O", "O", "O", "O", "O", "O", "O", "O", "O", "Ba", "Ba", "Ba", "Ba", "Ba", "O", "O", "O", "O", "O", "Ti", "Ti", "Ti", "Ti", "Ti", "O", "O", "O", "O", "O", "O", "O", "O", "O", "O", "Ba", "Ba", "Ba", "Ba", "Ba", "O", "O", "O", "O", "O", "Ti", "Ti", "Ti", "Ti", "Ti", "O", "O", "O", "O", "O", "O", "O", "O", "O", "O", "Pt", "Pt", "Pt", "Pt", "Pt", "Pt", "Pt", "Pt", "Pt", "Pt", "Pt", "Pt", "Pt", "Pt", "Pt", "Pt", "Pt", "Pt", "Pt", "Pt", "Pt", "Pt", "Pt", "Pt", "Pt", "Pt", "Pt", "Pt", "Pt", "Pt", "Pt", "Pt", "Pt", "Pt", "Pt", "Pt", "Pt", "Pt", "Pt", "Pt"], "positions_angstrom": [[-3.976, 3.989, 5.522], [-3.976, 7.972, 5.522], [-7.959, 3.989, 5.522], [0.006, 3.989, 5.522], [0.006, 7.972, 5.522], [-1.995, 5.97, 5.5], [-1.995, 9.952, 5.5], [-5.978, 5.97, 5.5], [1.987, 5.97, 5.5], [-1.995, 1.987, 5.5], [-1.978, 5.988, 7.386], [-1.978, 9.97, 7.386], [-5.96, 5.988, 7.386], [2.004, 5.988, 7.386], [-1.978, 2.006, 7.386], [-3.99, 5.969, 7.413], [-3.99, 9.952, 7.413], [-0.008, 1.987, 7.413], [-0.008, 5.969, 7.413], [-0.008, 9.952, 7.413], [-1.995, 3.974, 7.413], [-1.995, 7.957, 7.413], [-5.978, 3.974, 7.413], [-5.978, 7.957, 7.413], [1.987, 7.957, 7.413], [-3.982, 3.982, 9.457], [-3.982, 7.965, 9.457], [0.0, 0.0, 9.457], [0.0, 3.982, 9.457], [0.0, 7.965, 9.457], [-1.991, 5.974, 9.457], [-1.991, 9.956, 9.457], [-5.974, 5.974, 9.457], [1.991, 5.974, 9.457], [-1.991, 1.991, 9.457], [-2.037, 5.913, 11.417], [-2.052, 9.887, 11.415], [-6.02, 5.926, 11.367], [1.931, 5.929, 11.412], [-2.059, 1.933, 11.412], [-3.952, 5.993, 11.444], [-3.94, 9.98, 11.467], [0.056, 2.026, 11.446], [0.033, 5.998, 11.431], [-3.935, 2.013, 11.434], [-1.971, 4.025, 11.467], [-1.968, 8.014, 11.433], [-5.957, 4.044, 11.446], [2.021, 4.02, 11.445], [2.012, 7.999, 11.432], [-4.027, 3.98, 13.458], [-3.995, 7.921, 13.468], [-3.982, 11.983, 13.446], [0.036, 3.967, 13.459], [-0.014, 7.959, 13.5], [-1.973, 6.06, 13.426], [-1.912, 9.964, 13.434], [-5.968, 5.988, 13.557], [1.932, 5.997, 13.434], [-1.988, 1.94, 13.44], [-1.953, 5.845, 15.36], [-2.099, 9.918, 15.366], [-5.976, 5.958, 15.465], [2.079, 6.01, 15.366], [-2.031, 2.053, 15.373], [-3.958, 5.906, 15.522], [-3.98, 9.978, 15.144], [-0.016, 2.097, 15.532], [0.007, 5.922, 15.491], [-3.976, 2.083, 15.498], [-1.988, 4.0, 15.142], [-2.062, 7.996, 15.502], [-6.057, 3.989, 15.526], [2.081, 4.032, 15.529], [2.063, 7.995, 15.488], [-2.432, 11.282, 17.572], [-2.71, 8.408, 17.545], [-3.308, 5.56, 17.568], [0.452, 10.696, 17.537], [-5.271, 11.495, 17.533], [-5.528, 8.654, 17.57], [-5.974, 6.003, 18.001], [-0.002, 7.991, 17.863], [-8.413, 9.277, 17.537], [-4.658, 14.419, 17.566], [-0.729, 12.308, 19.639], [-1.235, 9.618, 19.606], [-1.617, 6.76, 19.614], [-1.989, 4.016, 19.449], [-3.654, 12.712, 19.637], [-3.983, 9.994, 19.452], [-4.308, 7.27, 19.641], [-6.341, 13.215, 19.602], [-6.728, 10.359, 19.611], [-7.235, 7.669, 19.641], [-2.388, 11.188, 21.496], [-2.786, 8.4, 21.496], [-3.184, 5.612, 21.496], [0.4, 10.79, 21.496], [-5.175, 11.586, 21.496], [-5.573, 8.798, 21.496], [-5.972, 6.011, 21.496], [0.002, 8.002, 21.496], [-8.361, 9.196, 21.496], [-4.777, 14.374, 21.496], [-0.794, 12.382, 23.459], [-1.193, 9.595, 23.459], [-1.591, 6.807, 23.459], [-1.989, 4.019, 23.459], [-3.582, 12.781, 23.459], [-3.98, 9.993, 23.459], [-4.379, 7.205, 23.459], [-6.37, 13.179, 23.459], [-6.768, 10.391, 23.459], [-7.166, 7.604, 23.459]]}, "run_times": ["search of a film's placings with PET-MAD (115 atoms): 136 s on 16 vCPUs (Intel Xeon).", "r²SCAN+rVV10 relaxation of a slab, 5 runs (40 to 115 atoms): 69 to 630 s each on 16 vCPUs (AMD EPYC, Intel Xeon).", "r²SCAN+rVV10 levels of a slab (115 atoms): 116 s on 16 vCPUs (Intel Xeon)."]}